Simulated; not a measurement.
{"material": "amorphous SiO₂/largely crystalline HfO₂ with an oxide layer of 75% Ag and 25% Ti", "family": "dipole layers between amorphous silica and largely crystalline hafnia", "design": {"dopant": "Ag", "codopant": "Ti", "share": 25}, "added_cations_1e14_per_cm2": {"Ag": 5.44, "Ti": 1.81}, "method": "Learned potentials made this structure. NEP89 quenched the two films, and PET-MAD relaxed them, and then, with every mass set to 25 u, melted the middle of the stack at 5000 K, held it at 3200 K for 4.5 ps, cooled it to 1400 K in 9 ps and then to 100 K, and relaxed it. r²SCAN at 500 eV (PAW, Γ point, dipole correction) then relaxed it for up to 12 steps, towards 0.12 eV/Å. Atoms tagged 0 stayed where the potentials put them, and those tagged 2 moved as one body. The undoped stacks' and crystalline oxides' values were calculated beforehand in the DFT code, with the same PAW files. A threshold shift is the vacuum step of a blank, which is the same stack with a layer of HfO₂, less this stack's.", "check_against_measurements": "This method missed its check: for six elements, differences between mean shifts were 0.32 V off, where 0.25 was allowed and predicting no change gives 0.44. That supports a large change's direction, and not its size. The other quantities are unchecked. No measured shift was compared for Ag. Measured with Ti alone, in other stacks: about +0.25 V for 1 nm of its oxide (Maeng et al., Applied Physics Letters 96, 082905, 2010).", "limits": "There is no silicon channel, gate metal or fixed charge, and the layer was put at the interface by hand. The potentials have no explicit long-range electrostatics. PET-MAD's energies favour large dipoles more than r²SCAN's do, so it probably exaggerates differences between layers. The slab's free faces can set its gap. The melt's height is fixed by an assumed volume for each oxide, which the added thickness mostly repeats.", "note": "This is one small glass. Its step scatters from glass to glass by 0.6 to 1.2 V, depending on the layer, so only the mean of many is a prediction. A state's shares are as the DFT code divides it among the atoms, and another division would give other shares.", "zero_of_the_shifts": "The blank only adds HfO₂ to HfO₂, which should shift nothing, yet its vacuum step lies 0.26 ± 0.05 V from that of the stack with no layer, for an unknown cause. So the zero of these shifts is unsure by about that much, and those from the blank were mostly more negative than the measured ones.", "threshold_shift_of_all_cells_V": {"mean": -0.882, "standard_error": 0.079, "cells": 122, "mean_from_the_stack_with_no_layer": -0.603}, "r2SCAN": {"vacuum_step_hafnia_less_silica_eV": -0.402, "slab_gap_eV": 2.476, "highest_filled_state_shares": {"O": 0.45, "Si": 0.01, "Hf": 0.02, "Ag": 0.52, "Ti": 0.0}, "lowest_empty_state_shares": {"O": 0.39, "Si": 0.05, "Hf": 0.02, "Ag": 0.53, "Ti": 0.01}, "threshold_shift_V": -1.187, "largest_force_left_eV_per_angstrom": 0.098, "dopants": {"Ag": {"effective_coordination_number": 2.89, "oxygen_bond_angstrom": 2.286, "share_of_its_oxygens_on_Si": 0.79, "share_of_its_oxygens_on_Hf": 0.36}, "Ti": {"effective_coordination_number": 4.42, "oxygen_bond_angstrom": 1.876, "share_of_its_oxygens_on_Si": 0.6, "share_of_its_oxygens_on_Hf": 0.4}}, "Si_O_Si_bridges": 41, "oxygens_on_one_Si": 14, "O_O_bonds": 0}, "structure_from_the_learned_potentials": {"cell_angstrom": [10.5, 10.5, 29.0], "elements": "O Si O O Si O O O O O O O Si Si O O Si Si O O Si O O O O O O Si Si O Si Si O Si Si Si O Si O O O Si Si O O O O O Si Si O O Si Si O O O O O O Si O O O O Si O O O O Si O O O O Hf O O Hf O O O O O O O Hf O O O O O O Hf O O O O Hf O O O Hf Hf O O Hf Hf O O O O O O O O Hf O Hf O Hf Hf O Hf O Hf O Hf O Hf Hf O Hf O O Hf O Hf Hf O O Hf O Hf O Ag Ag Ag Ag O Ag O O Ti O Ti O O Ag", "tags": "111010100010011100000100100111111011000101011111000100100001010010110010122222112211112221212122112212111122211111121222122221212111212122211211111111111111111", "positions_angstrom": [[3.852, 5.171, 10.614], [2.71, 6.284, 11.103], [10.373, 1.344, 10.785], [10.174, 3.996, 5.434], [9.865, 6.405, 16.25], [6.128, 1.006, 5.912], [1.983, 2.991, 9.957], [4.032, 7.667, 8.536], [0.287, 7.834, 7.75], [8.171, 8.088, 8.1], [1.095, 0.158, 13.695], [9.475, 1.37, 5.826], [5.433, 10.312, 6.807], [2.745, 4.399, 9.608], [9.839, 8.352, 10.075], [8.085, 1.285, 9.659], [9.619, 8.668, 8.5], [2.504, 10.096, 7.068], [2.319, 4.42, 5.813], [2.261, 8.677, 6.266], [0.765, 8.012, 6.206], [4.411, 7.65, 14.151], [1.303, 0.606, 6.695], [10.314, 9.224, 5.595], [7.361, 7.324, 10.27], [5.412, 8.695, 6.489], [7.575, 3.194, 5.736], [2.947, 6.939, 14.183], [4.795, 0.46, 11.426], [2.844, 5.681, 15.221], [8.498, 8.275, 11.038], [8.766, 0.968, 11.098], [10.036, 3.939, 10.029], [4.936, 7.294, 7.232], [3.068, 4.193, 15.935], [0.549, 2.86, 10.797], [6.409, 2.52, 8.039], [6.594, 1.3, 9.1], [6.242, 6.45, 7.679], [1.626, 5.574, 10.079], [8.523, 5.543, 8.658], [8.522, 7.934, 13.996], [10.264, 0.127, 6.479], [5.621, 1.436, 10.407], [0.745, 3.389, 12.288], [6.975, 8.264, 13.949], [3.8, 10.436, 14.624], [4.394, 9.678, 10.475], [9.132, 2.937, 6.143], [0.816, 5.0, 6.067], [6.099, 10.469, 8.29], [2.634, 7.877, 10.657], [6.217, 2.586, 6.413], [9.75, 4.507, 8.532], [2.565, 6.282, 12.693], [9.269, 3.171, 7.747], [0.504, 5.069, 7.665], [4.152, 6.164, 6.355], [0.719, 6.55, 5.502], [3.526, 1.241, 12.073], [3.755, 4.588, 6.586], [1.848, 8.102, 14.39], [2.544, 9.824, 8.66], [3.454, 4.271, 8.149], [8.93, 7.471, 12.402], [7.463, 6.754, 8.671], [9.298, 2.545, 17.762], [6.988, 4.469, 18.716], [3.888, 0.28, 6.666], [4.923, 3.544, 6.087], [3.436, 8.796, 9.557], [9.679, 10.195, 7.942], [1.068, 2.394, 18.842], [2.763, 2.441, 21.546], [0.037, 2.432, 21.74], [4.167, 7.682, 22.036], [2.795, 0.684, 23.497], [8.047, 0.684, 23.497], [0.263, 4.152, 18.063], [3.945, 9.271, 17.677], [0.031, 5.929, 21.745], [8.041, 4.183, 23.511], [0.161, 4.963, 16.132], [3.689, 1.608, 17.46], [6.365, 6.932, 16.673], [4.391, 6.002, 17.948], [9.414, 4.179, 22.036], [2.791, 4.181, 23.506], [0.356, 0.678, 23.555], [1.138, 10.094, 19.081], [2.754, 5.927, 21.548], [6.486, 1.826, 18.258], [8.004, 5.927, 21.55], [8.254, 6.011, 19.44], [8.014, 2.443, 21.55], [0.038, 9.427, 21.737], [6.099, 10.259, 15.697], [3.752, 7.672, 19.839], [1.505, 2.432, 23.128], [8.044, 7.68, 23.501], [8.991, 9.747, 17.758], [5.602, 7.687, 23.566], [5.347, 7.786, 18.105], [2.672, 1.284, 13.883], [1.062, 5.666, 19.054], [9.335, 4.214, 19.847], [4.167, 4.183, 22.035], [6.756, 2.435, 23.133], [5.284, 9.432, 21.744], [8.944, 0.746, 19.85], [6.235, 9.667, 18.648], [7.232, 4.455, 15.351], [9.276, 7.718, 19.943], [3.868, 4.086, 19.896], [6.79, 7.389, 19.442], [0.352, 7.68, 23.56], [6.149, 4.952, 16.897], [5.607, 0.683, 23.558], [9.419, 7.678, 22.033], [5.6, 4.183, 23.564], [8.059, 9.294, 19.394], [4.173, 0.685, 22.032], [2.792, 7.68, 23.503], [6.751, 5.932, 23.136], [5.288, 2.436, 21.743], [7.952, 2.611, 19.256], [5.28, 5.935, 21.749], [2.913, 9.541, 19.402], [2.761, 9.43, 21.547], [2.98, 5.772, 19.332], [10.328, 0.664, 18.043], [2.393, 4.118, 17.469], [1.504, 9.428, 23.128], [8.985, 6.645, 14.881], [8.013, 9.43, 21.548], [3.023, 2.422, 19.084], [0.35, 4.179, 23.562], [9.424, 0.679, 22.03], [6.754, 9.432, 23.13], [3.881, 0.703, 19.908], [9.062, 5.997, 17.61], [1.5, 5.927, 23.132], [2.477, 3.011, 14.958], [5.322, 0.478, 17.375], [9.475, 9.173, 14.401], [9.957, 5.407, 12.105], [7.769, 3.246, 13.808], [9.59, 1.124, 14.034], [0.166, 3.851, 14.286], [5.648, 10.331, 12.653], [6.121, 6.023, 14.195], [0.713, 0.189, 16.301], [4.642, 3.959, 16.097], [5.372, 9.441, 14.249], [8.26, 1.832, 12.335], [0.616, 9.184, 15.283], [0.243, 7.753, 16.431], [8.351, 9.865, 11.368], [1.272, 9.359, 11.929]]}, "structure_after_r2SCAN": {"cell_angstrom": [10.5, 10.5, 29.0], "elements": "O Si O O Si O O O O O O O Si Si O O Si Si O O Si O O O O O O Si Si O Si Si O Si Si Si O Si O O O Si Si O O O O O Si Si O O Si Si O O O O O O Si O O O O Si O O O O Si O O O O Hf O O Hf O O O O O O O Hf O O O O O O Hf O O O O Hf O O O Hf Hf O O Hf Hf O O O O O O O O Hf O Hf O Hf Hf O Hf O Hf O Hf O Hf Hf O Hf O O Hf O Hf Hf O O Hf O Hf O Ag Ag Ag Ag O Ag O O Ti O Ti O O Ag", "tags": "111010100010011100000100100111111011000101011111000100100001010010110010122222112211112221212122112212111122211111121222122221212111212122211211111111111111111", "positions_angstrom": [[3.834, 5.128, 10.598], [2.685, 6.244, 11.051], [10.384, 1.286, 10.691], [10.174, 3.996, 5.434], [9.865, 6.295, 16.08], [6.128, 1.006, 5.912], [1.98, 2.944, 9.873], [4.032, 7.667, 8.536], [0.287, 7.834, 7.75], [8.171, 8.088, 8.1], [0.997, 0.069, 13.544], [9.475, 1.37, 5.826], [5.433, 10.312, 6.807], [2.735, 4.356, 9.59], [9.847, 8.322, 10.06], [8.092, 1.256, 9.607], [9.619, 8.668, 8.5], [2.504, 10.096, 7.068], [2.319, 4.42, 5.813], [2.261, 8.677, 6.266], [0.765, 8.012, 6.206], [4.362, 7.564, 14.004], [1.303, 0.606, 6.695], [10.314, 9.224, 5.595], [7.347, 7.316, 10.257], [5.412, 8.695, 6.489], [7.575, 3.194, 5.736], [2.899, 6.865, 14.085], [4.786, 0.454, 11.383], [2.802, 5.612, 15.116], [8.498, 8.259, 11.013], [8.79, 0.936, 11.035], [10.047, 3.911, 10.018], [4.936, 7.294, 7.232], [3.052, 4.101, 15.768], [0.564, 2.791, 10.739], [6.409, 2.52, 8.039], [6.594, 1.3, 9.1], [6.242, 6.45, 7.679], [1.615, 5.544, 10.02], [8.523, 5.543, 8.658], [8.479, 7.864, 13.906], [10.264, 0.127, 6.479], [5.607, 1.453, 10.382], [0.839, 3.264, 12.228], [6.934, 8.166, 13.766], [3.742, 10.331, 14.47], [4.412, 9.657, 10.441], [9.132, 2.937, 6.143], [0.816, 5.0, 6.067], [6.099, 10.469, 8.29], [2.641, 7.84, 10.625], [6.217, 2.586, 6.413], [9.75, 4.507, 8.532], [2.46, 6.202, 12.621], [9.269, 3.171, 7.747], [0.504, 5.069, 7.665], [4.152, 6.164, 6.355], [0.719, 6.55, 5.502], [3.491, 1.204, 11.994], [3.755, 4.588, 6.586], [1.808, 8.041, 14.265], [2.544, 9.824, 8.66], [3.454, 4.271, 8.149], [8.974, 7.44, 12.341], [7.463, 6.754, 8.671], [9.303, 2.444, 17.542], [6.997, 4.351, 18.523], [3.888, 0.28, 6.666], [4.923, 3.544, 6.087], [3.433, 8.789, 9.549], [9.679, 10.195, 7.942], [1.067, 2.293, 18.651], [2.788, 2.328, 21.321], [0.063, 2.319, 21.516], [4.193, 7.569, 21.811], [2.821, 0.571, 23.272], [8.072, 0.571, 23.272], [0.265, 4.055, 17.879], [3.951, 9.171, 17.463], [0.056, 5.816, 21.52], [8.066, 4.07, 23.287], [0.184, 4.876, 15.95], [3.694, 1.528, 17.262], [6.374, 6.821, 16.454], [4.421, 5.879, 17.744], [9.439, 4.066, 21.811], [2.816, 4.068, 23.282], [0.382, 0.564, 23.331], [1.18, 10.008, 18.864], [2.78, 5.814, 21.324], [6.501, 1.722, 18.044], [8.03, 5.814, 21.326], [8.249, 5.904, 19.24], [8.039, 2.33, 21.326], [0.063, 9.314, 21.512], [6.102, 10.149, 15.525], [3.786, 7.557, 19.614], [1.53, 2.319, 22.903], [8.069, 7.567, 23.276], [9.017, 9.655, 17.539], [5.628, 7.574, 23.341], [5.36, 7.683, 17.883], [2.58, 1.182, 13.77], [1.087, 5.559, 18.865], [9.355, 4.107, 19.631], [4.192, 4.07, 21.811], [6.781, 2.322, 22.908], [5.309, 9.318, 21.519], [8.976, 0.637, 19.629], [6.248, 9.555, 18.431], [7.226, 4.371, 15.192], [9.295, 7.604, 19.712], [3.89, 3.975, 19.673], [6.804, 7.285, 19.22], [0.378, 7.567, 23.336], [6.123, 4.847, 16.721], [5.632, 0.57, 23.334], [9.444, 7.565, 21.808], [5.625, 4.07, 23.34], [8.077, 9.184, 19.167], [4.198, 0.572, 21.807], [2.817, 7.567, 23.278], [6.776, 5.819, 22.911], [5.314, 2.323, 21.518], [7.964, 2.507, 19.038], [5.306, 5.822, 21.525], [2.938, 9.426, 19.198], [2.787, 9.317, 21.323], [2.999, 5.659, 19.123], [10.342, 0.579, 17.865], [2.402, 4.011, 17.302], [1.529, 9.314, 22.903], [8.956, 6.549, 14.741], [8.039, 9.317, 21.324], [3.016, 2.317, 18.89], [0.375, 4.066, 23.337], [9.449, 0.566, 21.806], [6.779, 9.319, 22.905], [3.908, 0.591, 19.676], [9.069, 5.864, 17.426], [1.525, 5.814, 22.907], [2.427, 2.93, 14.809], [5.31, 0.384, 17.194], [9.393, 9.113, 14.364], [9.958, 5.321, 12.125], [7.758, 3.186, 13.681], [9.447, 1.004, 14.077], [0.118, 3.643, 14.193], [5.673, 10.332, 12.578], [6.093, 5.93, 13.968], [0.761, 0.135, 16.127], [4.633, 3.874, 15.862], [5.32, 9.363, 14.112], [8.287, 1.821, 12.24], [0.577, 9.103, 15.173], [0.228, 7.646, 16.281], [8.352, 9.847, 11.316], [1.24, 9.214, 11.886]]}, "run_times": ["melt and quench of 2 cells with the learned potential PET-MAD, 64 runs (159 atoms): 2,038 to 5,096 s each on 4 vCPUs (AMD EPYC, Intel Xeon).", "r²SCAN relaxation, 122 runs (159 atoms): 91 to 1,051 s each on 16 vCPUs (AMD EPYC, Intel Xeon).", "HSE06 single point, 4 runs (159 atoms): 439 to 852 s each on 16 vCPUs (AMD EPYC, Intel Xeon)."]}